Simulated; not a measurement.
{"formula": "Zr3PtC", "space_group": "Cmcm", "property": "optical response and colour of a metal", "method": {"name": "r²SCAN", "program": "dft", "known_error": "In our tests on 21 metals, its reflectance near 633 nm missed the measured one by 4 percentage points in the median, but by 19 to 28 in copper, TiN and AuAl₂, and in an earlier test by 38 in VN."}, "notes": ["The spectrum is that of independent particles, without local fields or spin–orbit coupling. The free electrons' damping isn't calculated, but taken as 0.1 eV. The transitions between bands are smeared by 0.1 eV, and their lifetimes, which would smooth peaks and dips, are left out.", "A reflectance is a flat surface's at normal incidence, and the colour is that of its mirror reflection in daylight. They and ε are means over polarisations. The film is free-standing and has that mean ε, and the sunlight is AM1.5G. The sphere is far smaller than the wavelength, and a value for a range is a mean over photon energy. The dip is the lowest clear local minimum from 390 to 750 nm, and its place is only rough.", "The lowest plasmon is taken as the first energy at which ε₁ rises through zero with an ε₂ under 2, or under 5 if that zero is sharp. The strongest peak of energy loss can lie far higher. Over 8 eV ε₁ often grazes zero, so the plasmon can be many eV wide, and another zero could have counted. Its energy hasn't been tested against measurement."], "values": {"unscreened_plasma_energy_of_free_electrons_eV": 2.97, "least_unscreened_plasma_energy_over_polarisations_eV": 2.18, "polarisation_of_plasmon_and_onset": "along a", "lowest_plasmon_eV": 15.42, "interband_onset_eV": null, "reflectance_percent": {"450 nm": 41, "550 nm": 53, "633 nm": 55, "650 nm": 56}, "permittivity_at_633_nm": {"ε1": -2.0, "ε2": 20}, "dip_in_reflectance": {"wavelength_nm": 390, "reflectance_percent": 35}, "interband_ε2": {"0.5 eV": 63, "0.75 eV": 50, "1 eV": 34, "1.25 eV": 32, "1.5 eV": 27, "2 eV": 19, "3 eV": 9.0, "5 eV": 11}, "plasmonic_quality_−ε1/ε2_at_633_nm": 0.1, "colour_CIELAB": {"L*": 78, "a*": -2, "b*": 12, "C*": 12}, "sunlight_absorbed_by_an_opaque_piece_percent": 44, "daylight_through_a_10_nm_film_percent": 28, "width_of_hyperbolic_range_eV": 0.0, "absorption_of_a_small_sphere_in_water_um2_per_um3": {"400 to 700 nm": 19, "700 to 1350 nm": 4.8}, "mean_interband_ε2_from_800_to_2500_nm": 39}, "structure": {"cell": {"a": 3.37, "b": 11.694, "c": 8.983}, "sites": [["Zr", "4c", 0, 0.0588, 0.25], ["Zr", "8f", 0, 0.3721, 0.0594], ["Pt", "4c", 0, 0.7481, 0.25], ["C", "4a", 0, 0, 0]], "relaxed_in": "r²SCAN", "starting_structure": "a calculated one from the Alexandria database"}, "ground_state": {"method": "r²SCAN", "program": "dft", "energy_above_hull_meV_per_atom": 0, "magnetic_order": "none"}, "notes_on_the_results": {"notes": ["The free electrons' plasma energy is 2.97 eV (3.8 along a, 2.2 along b and 2.7 along c). The plasmon is given for light polarised along a, where the crystal conducts best. That polarisation's ε₁ first rises through zero at 2.87 eV, but with an ε₂ of 11 that is too damped to count as a plasmon. The lowest zero that is sharp, or has little loss, is the plasmon at 15.42 eV.", "Up to 8 eV, the mean ε₂ of the transitions between bands has a local peak of 12 at 4.2 eV. For light polarised along a, the ε₂ of the transitions between bands is already over 1 at 0.3 eV, the lowest energy that is looked at, so no onset is given. A clear window, in which it stays under 1 just above the plasmon, is looked for only where the plasmon lies under 5 eV.", "At 633 nm, depending on the polarisation, it reflects 58% along a, 54% along b and 54% along c, a contrast of 4 points.", "The absorption of a small sphere of it in water has no strong, clear peak between 0.5 and 5 eV, but rises to 42 μm² per μm³ by 5 eV. The sphere's plasmon needs ε₁ near −3.5 and a small ε₂.", "From 0.3 eV, the lowest energy that is looked at, to 1.76 eV, ε₁ is negative for one polarisation and positive for another, and that is the widest of several such stretches. But to count as hyperbolic it has to be larger in size than ε₂ in both, and no such range is 0.05 eV wide. Within that stretch it comes nearest at 0.80 eV, where ε is −32 + 62i along a, 17 + 36i along b and 5.9 + 44i along c."]}, "run_times": {"this_property": ["r²SCAN single point with independent-particle optics (10 atoms, 432 k-points, 93 empty bands): 19 min on 4 vCPUs (AMD EPYC)."]}}